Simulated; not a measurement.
{"formula": "Cu2MgSiSeS3", "space_group": "Cm", "property": "point defect", "of": {"defect": "Se vacancy"}, "method": {"name": "DD-RSH-CAM supercell at one k-point, with the atoms held where r²SCAN left them after a search in PBEsol, and corrected for its size", "program": "VASP 6.6.1, with our DFT code for the band gap and the permittivities, and pydefect 0.10.1 for the correction", "known_error": "Seven anion vacancies' levels were 0.2 eV from measured ones on average."}, "notes": ["Charges from +2 to −4 were calculated, in a supercell of 48 atoms whose images lie 10.1 Å apart. There, at one mean-value k-point, away from Γ, VASP relaxed 20 defect structures with PBEsol, and then, with r²SCAN, the best at each charge that the defect held. A relaxation stops, often at its first step in the second functional, once it is predicted to gain under 4 meV more in the first or 8 meV in the second, and that gain is counted. One that runs out of steps may have up to 50 meV left. The size correction (after Kumagai and Oba) uses a static permittivity of 8.4 to 8.6 by axis.", "Only the nearest neighbours are listed, so longer bonds may be left out.", "The remaining notes are on the crystal's structure and ground state.", "r²SCAN puts Cu's and Ag's filled d levels too high, so such a compound's gap is typically 0.6 to 1.1 eV too narrow, and can close."], "caution": "Some of these results are doubtful; see the notes after them.", "structure": {"cell": {"a": 7.73, "b": 7.718, "c": 6.441, "beta": 126.28}, "sites": [["Cu", "4b", 0, 0.236, 0], ["Mg", "2a", 0.4921, 0, 0.4727], ["Si", "2a", 0.9837, 0, 0.4826], ["Se", "2a", 0.3494, 0, 0.746], ["S", "2a", 0.8867, 0, 0.7336], ["S", "4b", 0.3639, 0.2769, 0.234]], "relaxed_in": "r²SCAN", "starting_structure": "a calculated one from the Open Quantum Materials Database"}, "values": {"host_band_gap_eV": 3.37, "stable_charges": [2, 0, -1, -2], "transition_levels": [{"charges": "+2/0", "above_valence_band_eV": 0.94, "below_conduction_band_eV": 2.43}, {"charges": "0/-1", "above_valence_band_eV": 2.52, "below_conduction_band_eV": 0.85}, {"charges": "-1/-2", "above_valence_band_eV": 3.06, "below_conduction_band_eV": 0.31}]}, "ground_state": {"method": "r²SCAN", "program": "our DFT code", "energy_above_hull_meV_per_atom": 15, "magnetic_order": "none"}, "notes_on_the_results": {"notes": ["VASP then ran DD-RSH-CAM on seven of the defect's structures and on the perfect cell, with the atoms held. Those are the states that were stable in r²SCAN or might become so, and the hybrid hasn't tested any other charge. The valence-band top is the perfect cell's highest level, moved by r²SCAN's step from its k-point to the true top, and the gap of 3.4 eV is DD-RSH-CAM's by our DFT code. DD-RSH-CAM's share of exact exchange falls from 100% at short range to 16% at long range, which is the inverse of the crystal's electronic permittivity, and is half way between at 0.4 Å. In our tests DD-RSH-CAM gives Cu₂O its measured gap, but makes those of CuCl, CuBr and CuI 0.5 to 0.8 eV too wide.", "As the Fermi level rises through the gap, the defect's charge goes from +2 to 0, then −1, then −2. (+2/0) lies 0.94 eV above the valence-band top and 2.43 eV below the conduction-band bottom. It takes more than one electron at once (negative U), and there the charge +1 lies 0.30 eV higher. (0/−1) lies 2.52 eV above the valence-band top and 0.85 eV below the conduction-band bottom. (−1/−2) lies 3.06 eV above the valence-band top and 0.31 eV below the conduction-band bottom.", "Counting from the valence-band top, the study from r²SCAN's energies, in HSE06's gap of 2.7 eV, has (+2/0) at 0.56 eV; (0/−1) at 2.01 eV; (−1/−2) at 2.46 eV. That puts (+2/0) 2.12 eV, (0/−1) 0.67 eV and (−1/−2) 0.23 eV below HSE06's conduction-band bottom.", "At a charge of +2, its nearest Si (at first 2.28 Å away) moves about 0.9 Å outwards, its 2 nearest Cu (at first 2.44 Å away) move about 0.5 Å outwards, and its nearest Mg (at first 2.57 Å away) moves about 0.95 Å outwards. At a charge of 0, its nearest Si (at first 2.28 Å away) moves about 0.35 Å inwards, its 2 nearest Cu (at first 2.44 Å away) move about 0.45 Å outwards, and its nearest Mg (at first 2.57 Å away) moves about 0.5 Å inwards. At a charge of −1, with one unpaired electron and 66% of the atoms' spin on two Cu, one Si and one Mg, one Cu atom nearby moves 1.6 Å towards the site, and then has 1 Si at 2.34 Å, 1 Cu at 2.54 Å, 1 Mg at 2.66 Å and 1 S at 2.83 Å. At a charge of −2, one Mg atom nearby moves 1.1 Å towards the site, and then has 3 S at 2.73 to 3.01 Å, 2 Cu at 2.77 Å and 1 Si at 2.79 Å.", "At a charge of −4 at least one starting structure didn't settle, or rearranged the whole cell, and is left out."]}, "run_times": {"this_property": ["Our DFT code, r²SCAN DFPT permittivity and Born charges with their ground state (8 atoms, 100 k-points, further k-points of its own for the field's response): 33 s on 16 vCPUs (AMD EPYC).", "Our DFT code, RPA@r²SCAN dielectric matrix at one q-point with its ground state (8 atoms, 4 k-points, 646 empty bands, 150 eV screening cutoff): 18 s on 16 vCPUs (AMD EPYC).", "Our DFT code, DD-RSH-CAM single point (8 atoms, 60 k-points): 59 s on 16 vCPUs (AMD EPYC).", "Our DFT code, DD-RSH-CAM's screened stand-in single point with band energies (8 atoms, 60 k-points, bands at 3 k-points): 82 s on 16 vCPUs (AMD EPYC).", "Our DFT code, r²SCAN single point (8 atoms, 60 k-points): 10 s on 4 vCPUs (AMD EPYC).", "Our DFT code, HSE06 single point with band energies (8 atoms, 60 k-points, bands at 3 k-points): 53 s on 16 vCPUs (AMD EPYC).", "Our DFT code, r²SCAN single point with band energies (8 atoms, 128 k-points, bands at 4 k-points): 16 s on 4 vCPUs (AMD EPYC).", "Our DFT code, r²SCAN DFPT Γ-point phonons, permittivity and Born charges with their ground state (8 atoms, 100 k-points, further k-points of its own for the field's response): 38 s on 16 vCPUs (AMD EPYC).", "pydefect, finite-size charge corrections, 29 runs: 2 to 3 s each on 4 vCPUs (AMD EPYC), summing to 63 s.", "Its runs, timed or not, include those on the perfect crystal, and the semilocal search for the defect's structures."]}}